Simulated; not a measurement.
{"formula": "Nb", "space_group": "Im-3m", "property": "sound speeds, the Debye temperature, and rough estimates of the thermal conductivity", "method": {"name": "Christoffel's equation for sound, starting from the crystal as relaxed in vdW-DF2", "program": "VASP 6.6.1", "run_in": "vdW-DF2", "by_quantity": ["Debye temperature, longitudinal speed of sound, transverse speed of sound: vdW-DF2, from the elastic constants"], "in_general": "The elastic constants, from strained cells in the ground state's own method, give the speeds and the Debye temperature. Cahill's model gives the conductivity of a glass, and Slack's formula a rough one for the crystal, with no scattering calculated and the anharmonicity guessed from Poisson's ratio. In our test on 51 measured crystals, with r²SCAN's elastic constants, Slack's was typically off by a factor of 2.6, either way. The ground state's own program gives the stresses. Our own scripts fit the elastic constants to them, and apply the published formulas."}, "structure": {"cell": {"a": 3.379}, "sites": [["Nb", "2a", 0, 0, 0]], "relaxed_in": "vdW-DF2", "starting_structure": "a measured one from the Crystallography Open Database"}, "values": {"longitudinal_sound_speed_of_a_polycrystal_in_km/s": 4.8, "shear_sound_speed_of_a_polycrystal_in_km/s": 1.65, "Debye_mean_of_the_sound_speeds_in_km/s": 1.82, "highest_sound_speed_in_any_direction_in_km/s": 5.19, "lowest_sound_speed_in_any_direction_in_km/s": 1.27, "acoustic_impedance_of_a_polycrystal_in_MRayl": 38.4, "Debye_temperature_from_the_elastic_constants_in_K": 202, "least_lattice_thermal_conductivity_at_300_K_by_Cahill's_model_in_W/(m_K)": 0.58, "lattice_thermal_conductivity_at_300_K_by_Slack's_formula_in_W/(m_K)": null}, "notes_on_the_results": {"notes": ["Sound, from the elastic constants by VASP's vdW-DF2: in a polycrystal 4.80 km/s lengthwise and 1.65 in shear, from a bulk modulus of 155 GPa, a shear modulus of 21.9 GPa and a density of 8.00 g/cm³. Its acoustic impedance is 38.4 MRayl.", "The three waves' speeds in km/s are 5.19, 1.27 and 1.27 along a. Over all directions they range from 1.27 to 5.19.", "Debye temperature: 202 K, from a mean speed of 1.82 km/s, which is over the single crystal's directions and weights the slowest waves most.", "Cahill's model gives 0.58 W/(m K) at 300 K for the conductivity that its lattice would have as a glass, which is roughly the least that it could have.", "In vdW-DF2 it is a metal, whose electrons carry and scatter heat, so Slack's estimate is left out."]}, "run_times": {"this_calculation": ["The learned potential PET-OMat, finite-difference Hessian to precondition DFT's relaxation, 2 runs (1 atom): 1 s each on 4 vCPUs (AMD EPYC).", "VASP, vdW-DF2 relaxation in a fixed cell for the elastic constants, 2 runs (1 atom, 28×28×28 k-mesh, 1 step): 1.7 to 1.8 min each on 16 vCPUs.", "Together these used 56 vCPU-minutes."]}}